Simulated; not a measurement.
{"formula": "Tm2CuB4O10", "space_group": "P2_1/c", "property": "lattice thermal conductivity", "of": {"temperature_K": 300}, "method": {"name": "the phonons' Boltzmann equation with three-phonon, four-phonon and isotope scattering but none by spins, and wave-like tunnelling between branches, on forces from r²SCAN", "program": "Our DFT code, phono3py 4.13 and FourPhonon 1.3, with our own scripts for the force constants", "known_error": "In our test of r²SCAN near 300 K on 44 crystals that are bonded in three dimensions, it lay typically 13% above single crystals' measured values and 50% above polycrystals', and one in ten was off by a factor of 2. None of those was a metal or a magnet, or held hydrogen."}, "notes": ["The conductivity is a mean over directions, for the perfect lattice as it is at 0 K, whether or not that survives to this temperature.", "The force constants were fitted to the forces in 70 randomly displaced supercells, with Born charges found by perturbation theory in our DFT code with PBEsol+U, on the crystal as relaxed in that, with a U of 7 eV on Cu.", "The forces are those of the ferromagnetic state that was calculated, at 0 K. Heat that the spins carry is left out, and so is their scattering of phonons. That scattering would lower the lattice's part, above all where the spins are disordered. In our test at 300 K, MnF₂, MnO and MnTe, and NiO and Fe₂O₃ with a U, came out at 0.7 to 1.4 times their measured conductivities, but Cr₂O₃ at 3.4 times.", "The strongest bonds set the cubic forces' share, which says little of a loosely held atom.", "The carriers' medians are weighted by the heat that each mode carries, and that of the free path needn't be the product of the other two. These medians follow whichever modes still carry the heat, so more scattering can raise them.", "Branches are counted from the lowest at each wavevector.", "The phonons' mesh has 135 wavevectors, and a listed mode's share of the heat is that of all its equivalent wavevectors together. The modes nearest Γ also stand for the longer waves that the mesh misses, so their shares, and those of the lowest frequencies, depend on the mesh.", "Tunnelling between branches is in the conductivity, and is left out of the shares of the heat and of the medians.", "The 4f levels of Tm, which scatter phonons and hold heat in a real crystal, are left out.", "The heat capacity and the diffusivity too are the vibrations' alone.", "Wavevectors q are in the reciprocal axes of the conventional cell.", "Our tests of these vibrations against measurement had no crystal with a partly filled 4f shell in the core.", "The remaining notes are on the crystal's structure and ground state.", "Tm is calculated as trivalent, with its 4f electrons held in the core, so their moment and levels are left out. Its PAW file is pslibrary's, regenerated with an added f projector that was set by agreement with VASP.", "Tm's empty 4f level may really lie below the conduction band, and narrow the gap.", "r²SCAN can choose the wrong magnetic order, or give one to a crystal that really has none."], "caution": "Some of these results are doubtful; see the notes after them.", "values": {"conductivity_W_per_m_K": 7.5, "conductivity_by_axis_W_per_m_K": null, "isotopically_pure_conductivity_W_per_m_K": 7.6, "conductivity_in_100_nm_grains_W_per_m_K": 4.4, "frequency_below_which_heat_is_carried_in_100_nm_grains_cm-1": {"50%": 87, "90%": 474}, "percent_of_heat_by_the_lowest_three_branches_in_100_nm_grains": 54, "lattice_thermal_diffusivity_mm2_per_s": 2.7, "isochoric_heat_capacity_MJ_per_m3_K": 2.76, "heat_carriers": {"median_free_path_nm": 74, "median_speed_km_per_s": 3.5, "median_lifetime_ps": 23, "percent_of_heat_capacity_that_carries_half_the_heat": 0.42}, "frequency_below_which_heat_is_carried_cm-1": {"50%": 65, "90%": 298}, "percent_of_heat_by_frequency_cm-1": {"0 to 100": 73, "100 to 200": 12, "200 to 300": 5, "300 to 400": 3, "400 to 500": 2, "500 to 600": 1, "over 600": 4}, "percent_of_heat_by_branch": {"1": 21, "2": 31, "3": 21, "4": 1, "5": 1, "6": 1, "7 to 102": 23}, "modes_that_carry_the_most_heat": [{"branch": 3, "at": "q = (1/9, 0, 0)", "equivalent_wavevectors": 2, "frequency_cm-1": 58, "speed_km_per_s": 6.8, "lifetime_ps": 46, "percent_of_heat": 8.6}, {"branch": 3, "at": "q = (0, 1/5, 0)", "equivalent_wavevectors": 2, "frequency_cm-1": 65, "speed_km_per_s": 6.3, "lifetime_ps": 32, "percent_of_heat": 6.2}, {"branch": 2, "at": "q = (0, 1/5, 0)", "equivalent_wavevectors": 2, "frequency_cm-1": 40, "speed_km_per_s": 4.0, "lifetime_ps": 69, "percent_of_heat": 5.5}, {"branch": 2, "at": "q = (1/9, 1/5, 0)", "equivalent_wavevectors": 4, "frequency_cm-1": 51, "speed_km_per_s": 3.7, "lifetime_ps": 40, "percent_of_heat": 4.6}, {"branch": 1, "at": "q = (1/9, 1/5, 0)", "equivalent_wavevectors": 4, "frequency_cm-1": 49, "speed_km_per_s": 3.5, "lifetime_ps": 41, "percent_of_heat": 4.2}, {"branch": 2, "at": "q = (0, 0, 1/3)", "equivalent_wavevectors": 2, "frequency_cm-1": 50, "speed_km_per_s": 3.9, "lifetime_ps": 36, "percent_of_heat": 3.9}, {"branch": 1, "at": "q = (0, 0, 1/3)", "equivalent_wavevectors": 2, "frequency_cm-1": 50, "speed_km_per_s": 3.7, "lifetime_ps": 35, "percent_of_heat": 3.4}, {"branch": 2, "at": "q = (1/9, 0, 0)", "equivalent_wavevectors": 2, "frequency_cm-1": 34, "speed_km_per_s": 4.0, "lifetime_ps": 52, "percent_of_heat": 3.4}], "heat_capacity_weighted_anharmonic_linewidth_percent_of_frequency": 1.2, "cubic_forces_at_classical_thermal_displacements_percent_of_harmonic": 11, "four_phonon_percent_of_heat_carrying_phonons_scattering": 5, "tunnelling_percent_of_conductivity": 7}, "structure": {"cell": {"a": 4.524, "b": 7.174, "c": 9.255, "beta": 90.26}, "sites": [["Tm", "4e", 0.0021, 0.1031, 0.6652], ["Cu", "2a", 0, 0, 0], ["B", "4e", 0.463, 0.7306, 0.0799], ["B", "4e", 0.4695, 0.0977, 0.163], ["O", "4e", 0.214, 0.5899, 0.3338], ["O", "4e", 0.2306, 0.6089, 0.0406], ["O", "4e", 0.3215, 0.5894, 0.6384], ["O", "4e", 0.3373, 0.1641, 0.3014], ["O", "4e", 0.3539, 0.222, 0.048]], "relaxed_in": "r²SCAN", "starting_structure": "a measured one from the Crystallography Open Database"}, "ground_state": {"method": "r²SCAN", "program": "our DFT code", "energy_above_hull_meV_per_atom": 1, "magnetic_order_without_4f_moments": "ferromagnetic", "kind_of_order_is_decided_in_this_method": false}, "notes_on_the_results": {"notes": ["The values by direction aren't settled, since the mesh of phonons is too coarse for them.", "The conductivity would be 5% higher without four-phonon scattering, and unchanged in the relaxation-time approximation.", "Our own correction for the longest sound waves, which phono3py's mesh samples poorly, gives 20% of the conductivity.", "The grains' walls are taken to scatter every phonon. The conductivity in grains includes 0.56 W/(m K) of tunnelling, which was calculated again with the walls' scattering added to the modes' widths.", "Tunnelling isn't calculated again for the mean values without four-phonon scattering and with one isotope of each element, but is held at 0.56 W/(m K).", "By the fitted force constants, the lowest optical mode at Γ is 88 cm⁻¹, with 80% of its kinetic energy on Tm and 12% on Cu; and the lowest mode of the waves that double the cell, at q = (0, 0, 1/2), is 68 cm⁻¹, with 75% of its kinetic energy on Tm and 14% on O. A mode can be low because its atoms are heavy, so these shares needn't show which atom is held most loosely.", "A separate calculation of its harmonic spectrum, by frozen waves, found no imaginary mode at its own wavevectors.", "The remaining notes are on the crystal's structure and ground state.", "The magnetic order is undecided, since the lowest states are too close to rank with confidence.", "The gap depends on the order: in r²SCAN and on the same k-points, another state, with opposed spins and no net moment, has a gap that is 0.06 eV wider.", "Without a U, the gap in r²SCAN of a compound with moments on an open d shell can be several times too narrow."]}, "run_times": {"this_property": ["Drawing of randomly displaced supercells: 6 s on 4 vCPUs (AMD EPYC).", "Our DFT code, r²SCAN single point, 74 runs (spin-polarised): from 23 s (102 atoms, 8 k-points) to 99 s (170 atoms, 12 k-points) on 16 vCPUs, summing to 66 min.", "Our DFT code, PBEsol+U single point, 2 runs (34 atoms, 36 k-points, spin-polarised): 39 to 43 s each on 4 vCPUs (AMD EPYC).", "Our DFT code, PBEsol+U single point (34 atoms, 120 k-points, spin-polarised): 32 s on 16 vCPUs (AMD EPYC).", "Our DFT code, PBEsol+U search for the lowest filling of the orbitals (34 atoms, 8 k-points, spin-polarised, light settings): 17 s on 4 vCPUs (AMD EPYC).", "Our DFT code, PBEsol+U relaxation (34 atoms, 36 k-points, spin-polarised, 8 steps): 58 s on 16 vCPUs (AMD EPYC).", "Our DFT code, PBEsol+U single point with band energies, 3 runs (34 atoms, 120 k-points, spin-polarised): from 43 s (bands at 30 k-points) to 58 s (bands at 91 k-points) on 16 vCPUs (AMD EPYC), summing to 2.4 min.", "Our DFT code, PBEsol+U DFPT permittivity and Born charges with their ground state (34 atoms, 48 k-points, 96-point k-mesh for the field's response in a reduced basis, spin-polarised): 5.9 min on 16 vCPUs (AMD EPYC).", "phono3py and FourPhonon, phonon Boltzmann transport with three-phonon scattering and randomly sampled four-phonon processes, after a fit of force constants to given forces (34 atoms, 135 three-phonon q-points): 12 min on 16 vCPUs (AMD EPYC).", "Together these used 23 vCPU-hours."]}}